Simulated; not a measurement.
{"formula": "DyCrB4", "space_group": "Pbam", "property": "surface energy and work function", "of": {"face": "(0 1 0)", "termination": "2 B, with Dy at 0.42 Å beneath it as cut"}, "method": {"name": "r²SCAN on a slab", "program": "our DFT code", "known_error": "In our r²SCAN tests on four faces of Fe and Ni, work functions were 0.25 to 1.0 eV too low, and Fe's mean surface energy matched measurement; other magnets' are untested."}, "notes": ["The slab was started in the crystal's magnetic order, and no other was tried at the face.", "The surface stress is rough: in our test on one face of a metal, it went from 0.8 to 1.9 N/m with the mesh and the thickness.", "The moments are sizes, for each element's outermost atoms, however deep those lie. Each is within a sphere whose radius is about 0.4 of its atom's shortest bond, so a change in that bond at the face changes the value by that alone.", "The cut breaks 39.0 Dy–B (2.65 to 2.72 Å), 9.8 B–B (1.83 Å), 9.8 Dy–Cr (3.05 Å) and 9.8 Dy–Dy (3.73 Å) bonds per nm², for the two new faces together.", "The slab is bare and stoichiometric. A learned potential (PET-OMat) chose its cut and starting positions, from which r²SCAN relaxed it. A reconstruction may have been missed, and no other thickness was tried.", "The remaining notes are on the crystal's structure and ground state.", "Dy is calculated as trivalent, with its 4f electrons held in the core, so their moment and levels are left out. Its PAW file is pslibrary's, regenerated with an added f projector that was set by agreement with VASP.", "r²SCAN can give a metal moments that are too large, or that the real one lacks, and can choose the wrong order."], "values": {"surface_energy_J_per_m2": 3.08, "work_function_eV": 4.23, "tensile_surface_stress_averaged_over_directions_N_per_m": 0.2, "outer_atoms_move_out_from_slab_middle_A": {"B": -0.12}, "moment_within_spheres_of_topmost_atoms_μB": {"Cr": 1.41}, "their_moment_within_spheres_in_the_crystal_μB": {"Cr": 1.64}}, "structure": {"cell": {"a": 5.935, "b": 11.476, "c": 3.453}, "sites": [["Dy", "4g", 0.1239, 0.1513, 0], ["Cr", "4g", 0.1262, 0.4173, 0], ["B", "4h", 0.0251, 0.6911, 0.5], ["B", "4h", 0.1132, 0.5465, 0.5], ["B", "4h", 0.1375, 0.9678, 0.5], ["B", "4h", 0.2178, 0.8154, 0.5]], "relaxed_in": "r²SCAN", "starting_structure": "a calculated one from the Materials Project", "slab": {"atoms": 24, "thickness_A": 11.5, "surface_cell": {"a": 3.45, "b": 5.93, "gamma": 90.0}}}, "ground_state": {"method": "r²SCAN", "program": "our DFT code", "energy_above_hull_meV_per_atom": 0, "magnetic_order_without_4f_moments": "antiferromagnetic"}, "run_times": {"this_property": ["The learned potential PET-OMat, first guess at the structure, which DFT may not use (24 atoms): 8 s on 4 vCPUs (AMD EPYC).", "The learned potential PET-OMat, screening and relaxations of candidate slabs, 4 runs: from 46 s (at most 96 atoms, 1 face) to 4.9 min (at most 96 atoms, 12 faces) on 16 vCPUs (AMD EPYC), summing to 9.2 min.", "Our DFT code, r²SCAN relaxation in a fixed cell, 3 runs (spin-polarised, cell with vacuum): from 62 s (24 atoms, 77 k-points, 7 steps) to 12 min (120 atoms, 16 k-points, 6 steps) on 16 vCPUs (AMD EPYC), summing to 15 min.", "Our DFT code, r²SCAN single point, 6 runs (spin-polarised): from 70 s (24 atoms, 880 k-points) to 14 min (120 atoms, 30 k-points, cell with vacuum) on 16 vCPUs (AMD EPYC), summing to 24 min.", "Together these used 13 vCPU-hours.", "These runs were for 3 cuts of its faces together."]}}